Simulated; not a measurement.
{"formula": "KIr(PO4)2", "space_group": "C2/m", "property": "Mössbauer parameters", "of": {"nucleus": "193Ir"}, "method": {"name": "r²SCAN", "program": "dft", "known_error": "These runs use the DFT code's usual PAW data, as the ground state did."}, "notes": ["The hyperfine field rests on the calculated magnetic order, leaves out its orbital and dipolar parts, which can be as large, and isn't given as a value. It has hardly been tested at this nucleus, and may be several times off.", "Spin–orbit coupling is left out, which can move the gradients at and beside Ir. In our tests it moved some heavy elements' by next to nothing, and Bi's in Bi₂Se₃ by over half.", "The gradients are those of the magnetic state, whose order, uneven filling of the orbitals or slight distortion can give a site a gradient or an asymmetry that the structure's symmetry forbids.", "The gradient at Ir depends on how its open d shell is filled, which spin–orbit coupling, left out here, can change. In our tests on four salts of Fe with nearly degenerate d orbitals, the splittings were mostly 1.6 to 3 times too large.", "The remaining notes are on the crystal's structure and ground state.", "The magnetic orders were compared without spin–orbit coupling, which is strong on Ir, and can change which is lowest.", "r²SCAN can choose the wrong magnetic order, or give one to a crystal that really has none."], "caution": "The crystal's structure or ground state is in some doubt; see the notes after the results.", "structure": {"cell": {"a": 8.03, "b": 5.199, "c": 7.958, "beta": 94.89}, "sites": [["K", "2a", 0, 0, 0], ["Ir", "2c", 0, 0, 0.5], ["P", "4i", 0.3702, 0, 0.6952], ["O", "4i", 0.242, 0, 0.5366], ["O", "4i", 0.3071, 0, 0.8641], ["O", "8j", 0.0141, 0.2603, 0.3252]], "relaxed_in": "r²SCAN", "starting_structure": "a calculated one, made by putting other elements into a structure from the Materials Project or the Crystallography Open Database and relaxing it with the learned potential PET-OMat"}, "values": {"sites": {"Ir": {"isomer_shift_mm_per_s": -0.61, "quadrupole_splitting_mm_per_s": -5.24, "Vzz_1e21_V_per_m2": -32.6, "asymmetry": 0.51, "Vzz_axis": "at 54° to its shortest bond (to O)", "contact_hyperfine_field_T": null}}}, "ground_state": {"method": "r²SCAN", "program": "dft", "energy_above_hull_meV_per_atom": 8, "magnetic_order": "antiferromagnetic"}, "notes_on_the_results": {"notes": ["The parameters are for atoms at rest. Velocities are for the γ ray of 73 keV. The splitting has the sign of eQVzz, for the ground level's tabulated quadrupole moment Q of +751 mb (Stone, IAEA, INDC(NDS)-0833, 2021).", "At Ir the calculation gives a contact hyperfine field of size 58.4 T.", "By Löwdin's projections in the DFT code, Ir's d orbitals hold 6.71 electrons, and dxy + dx²−y² − (dxz + dyz)/2 − dz² is −0.40, with z along the axis of Vzz. These counts move charge from anions to cations, so they compare only between sites with like neighbours, and to about 0.03 electron. A positive imbalance makes Vzz more positive, but uneven p orbitals, which aren't counted, often outweigh it.", "The isomer shift is against Ir metal, from the density at the nucleus by a straight line that is fitted to the measured shifts of 7 sites. So few sites make the known error itself unsure, and five of them are complex ions, which we calculated in salts of our own choice.", "The remaining notes are on the crystal's structure and ground state.", "In its magnetic order, a distortion strains the crystal by up to 0.2% and shifts atoms by up to 0.01 Å, which is averaged out in the structure that is given.", "Without a U, the gap in r²SCAN of a compound with moments on an open d shell can be several times too narrow.", "By the formula's charges, its Ir has four 5d electrons, and in an octahedron spin–orbit coupling usually leaves such an ion with no moment (J = 0). So the real crystal may well have no moments on Ir, and no order of them. In our tests K₂OsBr₆ and Ba₂YIrO₆ kept their moments even with the coupling, though both are really non-magnetic (Warzanowski et al., doi:10.1103/PhysRevB.108.125120, 2023; and Hammerath et al., arXiv:1707.06027, 2017).", "We don't give the band gap with spin–orbit coupling, which is in doubt."]}, "run_times": {"this_property": ["r²SCAN single point with electric field gradients (24 atoms, 128 k-points, spin-polarised): 36 s on 16 vCPUs (Intel Xeon).", "r²SCAN single point (24 atoms, 128 k-points, spin-polarised): 46 s on 16 vCPUs (Intel Xeon).", "Together these used 22 vCPU-minutes."]}}